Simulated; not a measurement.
{"formula": "P2O5", "space_group": "Fdd2", "property": "band gap under pressure", "method": {"name": "r²SCAN, from cells of slightly less and more volume with the shape and atoms relaxed, at 0 K", "program": "dft", "known_error": "In our tests of r²SCAN on nine mostly stiff crystals without moments, the gap's dE/d ln V was on average 1.0 eV from the measured one and its dE/dP 7 meV per GPa, though a soft crystal's error per GPa can be many times that."}, "notes": ["The remaining notes are on the crystal's structure and ground state.", "A real form can lie above another if it is made at high pressure or temperature. DFT can also misrank two forms, as r²SCAN puts rutile above anatase, and hcp Co above bcc.", "The gap in r²SCAN is typically 20 to 30% too narrow, by our tests."], "structure": {"cell": {"a": 8.137, "b": 16.367, "c": 5.32}, "sites": [["P", "16b", 0.0802, 0.0753, 0], ["O", "8a", 0, 0, 0.1431], ["O", "16b", 0.0709, 0.3637, 0.4746], ["O", "16b", 0.0842, 0.3062, 0.0188]], "relaxed_in": "r²SCAN", "starting_structure": "a measured one from the Crystallography Open Database"}, "values": {"gap_slope_with_pressure_meV_per_GPa": 53.1, "gap_slope_with_log_volume_eV": -1.73, "least_direct_gap_slope_with_log_volume_eV": -1.73, "hydrostatic_bulk_modulus_GPa": 32.5}, "measured": ["Measured on P2O5 (amorphous): bulk modulus 24.8 GPa (293 K)."], "ground_state": {"method": "r²SCAN", "program": "dft", "energy_above_hull_meV_per_atom": 7, "band_gap_eV": 6.42, "magnetic_order": "none"}, "notes_on_the_results": {"notes": ["With 2% less and more volume (steps of 0.02 in ln V), and the shape and atoms relaxed, the pressure changes by +0.73 and −0.58 GPa, which is a bulk modulus of 32.5 GPa. Each 1% of volume changes a by −0.06%, b by 0.15% and c by 0.91%.", "The r²SCAN gap changes by +33 meV when squeezed and by −36 meV when stretched, so dE/d ln V is −1.73 eV and dE/dP is 53.1 meV per GPa.", "The gap stays direct, so the least direct gap has nearly the same slope.", "The remaining notes are on the crystal's structure and ground state.", "The crystal lies 7 meV per atom above another structure of this formula, a measured one (COD 2003536) in space group Pnma, whose strongest bonds, judged by their lengths, form layers."]}, "run_times": {"this_property": ["r²SCAN relaxation in a fixed cell, 6 runs (14 atoms, 240 k-points): from 7 s (1 step) to 17 s (6 steps) on 16 vCPUs (AMD EPYC), summing to 78 s.", "r²SCAN single point with band energies, 3 runs (14 atoms, 48 k-points): from 11 s (bands at 27 k-points) to 14 s (bands at 53 k-points) on 4 vCPUs (AMD EPYC), summing to 36 s.", "Together these used 23 vCPU-minutes."]}}